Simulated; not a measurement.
{"formula": "NbV2B4", "space_group": "Immm", "property": "orbital make-up of the electronic states", "method": {"name": "r²SCAN, with Löwdin's projections of the states", "program": "our DFT code", "known_error": "In our tests on 61 crystals, our DFT code and VASP agreed within 0.05 eV on a centre and 1 point on a share nine times in ten, but another choice of orbitals often changes a share by 10 to 60% of itself, and typically moves a centre by 0.1 eV, or by 0.3 for an early metal's d and 0.7 for a metal's p."}, "notes": ["Our DFT code projects the states on free atoms' orbitals, made orthogonal by Löwdin's method, and our own script averages over energy, so counts and shares are approximate.", "A shell's centre is the mean energy of the middle 80% of its filled states, over all its element's atoms, and its marks are the means around their 10% and 90% points. Its count includes its share of the bonds, so a formally empty shell has one too.", "Energies are from the Fermi level, and states are counted down to −17 eV. A shell may have gaps between its marks, so its centre is a mean and needn't be a level. Weight in a distant band can pull a mark far out, and the centre too.", "Densities of states are of both spins, and are converged to about 5%, except beside narrow peaks and in dips. Those at the Fermi level are averaged over about 0.1 eV, so beside a steep edge they take in its tail.", "The rest of the states lies in shells that aren't named, such as most elements' outer s, or in no orbital, as between the atoms. Most metals' empty p shells aren't projected on, so their neighbours' counts and shares take in part of that weight."], "structure": {"cell": {"a": 3.033, "b": 3.148, "c": 13.382}, "sites": [["Nb", "2a", 0, 0, 0], ["V", "4j", 0.5, 0, 0.1883], ["B", "4i", 0, 0, 0.4304], ["B", "4j", 0.5, 0, 0.3592]], "relaxed_in": "r²SCAN", "starting_structure": "a calculated one from the Alexandria database"}, "values": {"filled_shells": {"Nb 4d": {"electrons_per_atom": 4.1, "centre_eV": -4.52, "lower_mark_eV": -10.0, "upper_mark_eV": -1.2}, "V 3d": {"electrons_per_atom": 3.9, "centre_eV": -2.64, "lower_mark_eV": -5.9, "upper_mark_eV": -0.6}, "B 2p": {"electrons_per_atom": 2.5, "centre_eV": -5.24, "lower_mark_eV": -9.8, "upper_mark_eV": -2.7}}, "states_at_the_fermi_level_per_eV_per_atom": 0.37, "mean_states_per_eV_per_atom_in_ranges_from_the_fermi_level": {"−1.5 to 0 eV": 0.26, "−0.3 to 0 eV": 0.34, "0 to 0.3 eV": 0.44, "0 to 1.5 eV": 0.55}, "shares_at_the_fermi_level_percent": {"V 3d": 70, "Nb 4d": 19, "B 2p": 10, "the rest": 2}, "states_at_the_fermi_level_per_eV_per_atom_of_its_element": {"Nb 4d": 0.48, "V 3d": 0.9, "B 2p": 0.063}}, "ground_state": {"method": "r²SCAN", "program": "our DFT code", "energy_above_hull_meV_per_atom": 13, "magnetic_order": "none"}, "notes_on_the_results": {"notes": ["Within 1.5 eV of the Fermi level the density of states, per eV and atom and averaged over about 0.1 eV, is highest (1.01) at the upper end of that range. Within 1.5 eV of the Fermi level it is lowest (0.13) at −0.65 eV."]}, "run_times": {"this_property": ["Our DFT code, r²SCAN single point with density of states (7 atoms, 12×12×12 k-mesh, 22×22×22 k-mesh for the density of states): 17 s on 16 vCPUs (AMD EPYC)."]}}